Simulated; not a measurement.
{"formula": "Fe3Al2Si3O12", "space_group": "Ia-3d", "property": "relaxed structure and ground state", "method": {"name": "LDA", "program": "dft", "in_general": "The crystal is relaxed with density functional theory in a plane-wave PAW code, using LDA, the local density approximation, with spin. DFT starts from a learned potential's guess (PET-MAD or PET-OMat) where that lies near the starting structure, and from the starting structure too where the guess goes far. A few collinear magnetic orders are tried wherever a moment survives, and the relaxation keeps the starting symmetry unless such an order lowers it. All this is at 0 K, for perfectly ordered crystals, without zero-point energy, spin–orbit coupling, a Hubbard U or long-range dispersion forces.", "caveats": ["The ground state's runs didn't search the filling of the open d or f shell, so a state of lower energy, perhaps with a gap, may have been missed.", "Its PAW files were made for PBE, and in tests two programs' LDA formation energies typically differed by 0.01 eV per atom, and by 0.02 in oxides."]}, "structure": {"cell": {"a": 11.355}, "sites": [["Fe", "24c", 0.125, 0, 0.25], ["Al", "16a", 0, 0, 0], ["Si", "24d", 0.375, 0, 0.25], ["O", "96h", 0.0336, 0.0524, 0.6525]], "relaxed_in": "LDA", "starting_structure": "a measured one from the Crystallography Open Database", "before_relaxation": {"space_group": "Ia-3d", "cell": {"a": 11.525}, "sites": [["Fe", "24c", 0.125, 0, 0.25], ["Al", "16a", 0, 0, 0], ["Si", "24d", 0.375, 0, 0.25], ["O", "96h", 0.034, 0.049, 0.6528]]}}, "values": {"volume_Å3_per_atom": 9.15, "density_g_per_cm3": 4.52, "formation_energy_eV_per_atom": -2.485, "band_gap_eV": 0.0, "magnetic_order": "antiferromagnetic", "net_spin_moment_μB_per_formula_unit": 0.0, "largest_atomic_spin_moment_μB": 3.4}, "measured": ["Measured at 293 K: a = 11.525 Å (Physics and Chemistry of Minerals 19, 121, 1992; COD 9006109). That crystal was made under high pressure. The relaxed volume is 4.4% smaller. In the measured cell, the relaxed fractional coordinates put every atom within 0.04 Å of its measured place."], "notes_on_the_results": {"notes": ["Relaxed Fe₃Al₂Si₃O₁₂: space group Ia-3d, 80 atoms in the primitive cell, 9.15 Å³ per atom, 4.52 g/cm³", "Neighbours: Fe has 8 O (4 at 2.20 and 4 at 2.30 Å). Al has 6 O at 1.87 Å [AlO₆ octahedron]. Si has 4 O at 1.63 Å [SiO₄ tetrahedron, angles 101 to 114°]. O has 1 Si at 1.63 Å, 1 Al at 1.87 Å (Si–O–Al 130°) and 2 Fe at 2.20 and 2.30 Å. The shortest Fe–Si distance is 2.84 Å, Fe–Al 3.17 Å, Al–Si 3.17 Å, Fe–Fe 3.48 Å and Si–Si 3.48 Å.", "Formation energy: −2.485 eV per atom, from hcp Fe (space group P6_3/mmc; LDA puts this form 160 meV per atom lower than bcc Fe), fcc Al (space group Fm-3m), Si (space group Fd-3m) and O₂ molecules.", "Magnetism: antiferromagnetic, with no net moment. Spins are parallel out to 3.48 Å, and opposed in all of the Fe–Fe pairs at 5.31 Å and in all at 5.68 Å. The moments within atomic spheres, whose radii are about 0.4 of each atom's shortest bond and so grow with it, are Fe ±3.40, O ±0.07 μB.", "This is the lowest state found from 25 collinear starts. On the structure relaxed from parallel spins, rougher runs with fewer k-points give the states these energies in meV per Fe, by the share of Fe–Fe pairs that are opposed: this order (none at 3.48 Å, all at 5.31 Å and all at 5.68 Å), −4.6; parallel, 0; 1/4 at 3.48 Å, half at 5.31 Å and half at 5.68 Å, +13.1; 1/3 at 3.48 Å, 2/3 at 5.31 Å and all at 5.68 Å, +17.8. With the full k-points, and relaxed only where that promised a gain, this state lies 4.7 meV per Fe below parallel spins. Relaxing this order promised next to no gain, so its structure is the one to which the parallel start relaxed. The list leaves out further states, from +23 up.", "Band gap (LDA): none, so it is a metal. Its Fermi level lies about 0.6 eV above a gap of about 1.0 eV, with 12 electrons between them for every 80 atoms, and about 0.3 eV below a gap of about 0.4 eV, with 12 holes between them for every 80 atoms. The density of states at the Fermi level, averaged over about 0.1 eV, is 0.82 per eV per atom."]}, "run_times": {"this_calculation": ["The learned potential PET-OMat, first guess at the structure, which DFT may not use (80 atoms): 12 s on 4 vCPUs (Intel Xeon).", "LDA single point, 28 runs (spin-polarised): from 13 s to 3.5 min (both of those: 80 atoms, 3×3×3 k-mesh, light settings) on 16 vCPUs, summing to 29 min.", "LDA single point (80 atoms, 3×3×3 k-mesh, light settings): 59 s on 4 vCPUs (Intel Xeon).", "LDA relaxation (80 atoms, 4×4×4 k-mesh, spin-polarised, 6 steps): 1.9 min on 16 vCPUs (AMD EPYC).", "LDA single point with band energies (80 atoms, 5×5×5 k-mesh, bands at 32 k-points, spin-polarised): 2.2 min on 16 vCPUs (Intel Xeon).", "Together these used 8.8 vCPU-hours."]}}